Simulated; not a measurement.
{"formula": "MgAu8Al2", "space_group": "P-1", "property": "relaxed structure and formation energy", "method": {"name": "r²SCAN", "program": "our DFT code", "known_error": "On alloys and other crystals with few anions or none in our tests, it missed measured formation enthalpies by 0.05 eV per atom and volumes by 1.5% on average. Its competing phases and elements may have used any of our builds. Put on one zero, their energies agreed within 0.13 meV per atom in nine of ten, but about one magnetic run in fifty ended in another state."}, "notes": ["A learned potential took the relaxation's first steps, and DFT finished it. No distortion of lower symmetry was looked for, except any that an order of spins or orbitals brings, so the crystal may be unstable against one.", "The values with spin–orbit coupling rest on a further run, with no atom moved. All the others leave it out. In our tests on six compounds, our DFT code and VASP differed by 0.01 eV per atom on average in the coupling's effect on the formation energy.", "The hull is built from a list of measured and predicted phases of these elements, in the same method. Most of those were relaxed by a learned potential and then loosely by DFT, which in a few left the potential's cell as it was.", "In our tests the cohesive energies of 22 transition metals missed by 0.4 eV per atom on average, and a compound carries its elements' errors in proportion.", "The states at the Fermi level are averaged over about 0.1 eV.", "A label such as Au1 counts that element's sites, in the structure's order.", "The formation energy is relative to hcp Mg, fcc Au and fcc Al."], "structure": {"cell": {"a": 4.857, "b": 6.026, "c": 7.439, "alpha": 108.55, "beta": 105.72, "gamma": 99}, "sites": [["Mg", "1a", 0, 0, 0], ["Au", "2i", 0.184, 0.9653, 0.3805], ["Au", "2i", 0.2157, 0.452, 0.3424], ["Au", "2i", 0.299, 0.6464, 0.0444], ["Au", "2i", 0.3687, 0.8559, 0.7594], ["Al", "2i", 0.2641, 0.3761, 0.6823]], "relaxed_in": "r²SCAN", "before_relaxation": {"source": "a calculated one from the Alexandria database", "space_group": "P-1", "cell": {"a": 5.064, "b": 5.753, "c": 7.585, "alpha": 107.19, "beta": 106.63, "gamma": 98.13}, "sites": [["Mg", "1a", 0, 0, 0], ["Au", "2i", 0.1871, 0.9547, 0.3786], ["Au", "2i", 0.215, 0.4483, 0.3469], ["Au", "2i", 0.2832, 0.6262, 0.0328], ["Au", "2i", 0.3646, 0.8697, 0.7631], ["Al", "2i", 0.2792, 0.3666, 0.6832]]}}, "values": {"formation_energy_eV_per_atom": -0.318, "energy_above_hull_meV_per_atom": 12, "cohesive_energy_eV_per_atom": 3.62, "band_gap_eV": 0.0, "states_at_fermi_level_per_eV_per_atom": 0.21, "unenhanced_sommerfeld_coefficient_mJ_per_K2_per_mol_of_atoms": 0.5, "density_g_per_cm3": 14.34, "volume_Å3_per_atom": 17.41, "magnetic_order": "none", "formation_energy_with_spin_orbit_eV_per_atom": -0.329, "band_gap_with_spin_orbit_eV": 0.0, "states_at_fermi_level_with_spin_orbit_per_eV_per_atom": 0.22, "dimensions_of_bonding": 3, "is_polar": false, "nearest_neighbours_Å": {"Au–Al": 2.57, "Mg–Au": 2.81}, "neighbours": {"Mg": "10 Au at 2.81 to 2.93 Å", "Au1": "2 Al at 2.57 and 2.65 Å, 1 Mg at 2.81 Å and 8 Au at 2.83 to 3.09 Å", "Au2": "3 Al (1 at 2.65, 1 at 2.67 and 1 at 2.68 Å), 1 Mg at 2.87 Å and 8 Au at 2.89 to 3.08 Å", "Au3": "2 Al at 2.57 and 2.61 Å, 1 Mg at 2.81 Å and 7 Au at 2.86 to 3.07 Å", "Au4": "1 Al at 2.70 Å, 9 Au at 2.86 to 3.21 Å and 2 Mg at 2.90 and 2.93 Å", "Al": "8 Au at 2.57 to 2.70 Å"}, "lowest_mixture_of_other_formulas": [{"formula": "Au8Al3", "space_group": "R-3c", "share_of_atoms": 0.424, "formation_energy_eV_per_atom": -0.274, "structure_is_from": "the Materials Project"}, {"formula": "Mg3Au10", "space_group": "P6_3/m", "share_of_atoms": 0.394, "formation_energy_eV_per_atom": -0.382, "structure_is_by_analogy": true}, {"formula": "Au7Al4", "space_group": "P2_1/m", "share_of_atoms": 0.182, "formation_energy_eV_per_atom": -0.349, "structure_is_from": "our own calculations"}], "energy_above_that_mixture_meV_per_atom": 12}, "notes_on_the_results": {"notes": ["Another structure of this formula, one from Alexandria in space group C2/m, lies 4 meV per atom above the crystal, which counts as a tie, and its volume is about 3% smaller.", "No lower state came from starting with parallel spins."]}, "run_times": {"relaxation_and_ground_state": ["The learned potential PET-MAD, first guess at the structure, which DFT may not use (11 atoms): 13 s on 4 vCPUs (Intel Xeon).", "Our DFT code, r²SCAN single point (11 atoms, 60 k-points, spin-polarised): 19 s on 4 vCPUs (AMD EPYC).", "Our DFT code, r²SCAN single point, 4 runs (11 atoms): from 8 s to 15 s (both of those: 200 k-points, spin-polarised, light settings) on 16 vCPUs, summing to 47 s.", "Our DFT code, r²SCAN relaxation, 2 runs (11 atoms, 6 steps): 19 s (225 k-points) and 29 s (539 k-points) on 16 vCPUs (AMD EPYC).", "Our DFT code, r²SCAN single point with band energies (11 atoms, 240 k-points, bands at 664 k-points): 16 s on 16 vCPUs (AMD EPYC).", "Our DFT code, r²SCAN single point with density of states (11 atoms, 96 k-points, 768-point k-mesh for the density of states): 14 s on 16 vCPUs (Intel Xeon).", "Our DFT code, r²SCAN+SOC single point with density of states (11 atoms, 96 k-points, 768-point k-mesh for the density of states): 42 s on 16 vCPUs (AMD EPYC).", "Together these used 47 vCPU-minutes."]}}